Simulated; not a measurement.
{"formula": "Sr6CeO8", "space_group": "Fm-3m", "property": "orbital make-up of the electronic states", "method": {"name": "r²SCAN, with Löwdin's projections of the states", "program": "our DFT code", "known_error": "In our tests on 61 crystals, our DFT code and VASP agreed within 0.05 eV on a centre and 1 point on a share nine times in ten, but another choice of orbitals often changes a share by 10 to 60% of itself, and typically moves a centre by 0.1 eV, or by 0.3 for an early metal's d and 0.7 for a metal's p."}, "notes": ["Our DFT code projects the states on free atoms' orbitals, made orthogonal by Löwdin's method, and our own script averages over energy, so counts and shares are approximate.", "A shell's centre is the mean energy of the middle 80% of its filled states, over all its element's atoms, and its marks are the means around their 10% and 90% points. Its count includes its share of the bonds, so a formally empty shell has one too.", "What a shell has below the lowest energy that is counted, as in the 2s bands of N, O and F, is left out, so its count can be short.", "Energies are from the valence-band top, and states are counted down to −12 eV. A shell may have gaps between its marks, so its centre is a mean and needn't be a level. Weight in a distant band can pull a mark far out, and the centre too.", "The shares of the highest filled and the lowest empty state are means over any states that are degenerate with them. Those within 0.3 eV can differ, since a flatter band nearby can outweigh that state.", "The rest of the states lies in shells that aren't named, such as most elements' outer s, or in no orbital, as between the atoms. Most metals' empty p shells aren't projected on, so their neighbours' counts and shares take in part of that weight.", "The empty d shell of Sr is projected on for the shares, and not for the counts.", "The d shells of Sr and Ce are wide enough to take in part of the neighbours' states, so their weight in the filled states can be too high.", "These states are calculated without spin–orbit coupling, which would split Ce 4f.", "The remaining notes are on the crystal's structure and ground state.", "The gap in r²SCAN is typically 20 to 30% too narrow, by our tests."], "structure": {"cell": {"a": 10.28}, "sites": [["Sr", "24d", 0, 0.25, 0.25], ["Ce", "4a", 0, 0, 0], ["O", "8c", 0.25, 0.25, 0.25], ["O", "24e", 0.22, 0, 0]], "relaxed_in": "r²SCAN", "starting_structure": "a calculated one from the Alexandria database"}, "values": {"filled_shells": {"Ce 5d": {"electrons_per_atom": 1.6, "centre_eV": -1.79, "lower_mark_eV": -2.2, "upper_mark_eV": -1.2}, "Ce 4f": {"electrons_per_atom": 0.9, "centre_eV": -0.53, "lower_mark_eV": -1.3, "upper_mark_eV": 0.0}, "O 2p": {"electrons_per_atom": 5.2, "centre_eV": -0.99, "lower_mark_eV": -1.8, "upper_mark_eV": -0.3}}, "shares_within_0.3_eV_of_the_valence_band_top_percent": {"O 2p": 81, "Ce 4f": 7, "Sr 4d": 6, "the rest": 6}, "shares_within_0.3_eV_of_the_conduction_band_bottom_percent": {"Ce 4f": 97, "Sr 4d": 2}, "shares_of_the_highest_filled_state_percent": {"O 2p": 88, "Ce 4f": 6, "the rest": 7}, "shares_of_the_lowest_empty_state_percent": {"Ce 4f": 96, "Sr 4d": 3}}, "ground_state": {"method": "r²SCAN", "program": "our DFT code", "energy_above_hull_meV_per_atom": 37, "magnetic_order": "none"}, "run_times": {"this_property": ["Our DFT code, r²SCAN single point with density of states, 2 runs (15 atoms, 5×5×5 k-mesh, 10×10×10 k-mesh for the density of states): 17 s each on 16 vCPUs (Intel Xeon).", "Of these, the runs added for the analysis of the shells (methods run: r²SCAN) used 4.5 vCPU-minutes.", "Of these, the runs added for the analysis of the band edges (methods run: r²SCAN) used 4.5 vCPU-minutes.", "A calculation may also rest on runs that weren't added for it."]}}